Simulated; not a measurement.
{"formula": "BaTi2F10", "space_group": "C2/c", "property": "point defect", "of": {"defect": "Ta on Ti's site"}, "method": {"name": "r²SCAN supercell at one k-point, searched from several starting structures in PBEsol, relaxed in VASP, given its energies by single points in our DFT code, corrected for its size, and set against HSE06's band edges", "program": "VASP 6.6.1 for the supercells' structures, with our DFT code for their energies, our DFT code for the band edges and the permittivity, and pydefect 0.10.1 for the correction", "known_error": "Twenty donors' levels were 0.15 eV from measured ones on average, but the seven deeper than 0.1 eV were 0.4 off and the worst 1.4; formation energies were 0.5 eV off for Schottky and Frenkel pairs, nearly all in halides, and a like calculation of neutral oxygen vacancies was 0.8 eV off. All those tests but the oxygen vacancies' had VASP's energies for the supercells, and not our DFT code's. The cells weren't relaxed again in our DFT code, which would usually change the energies only slightly. A capture's relaxation and emission peak are more sensitive to that."}, "notes": ["Charges from +1 to −1 were calculated, in a supercell of 78 atoms whose images lie 10.9 Å apart. There, at one mean-value k-point, away from Γ, VASP relaxed ten defect structures with PBEsol, and then, with r²SCAN, the best at each charge that the defect held. A relaxation stops, often at its first step in the second functional, once it is predicted to gain under 4 meV more in the first or 8 meV in the second, and that gain is counted. One that runs out of steps may have up to 50 meV left. The size correction (after Kumagai and Oba) uses a static permittivity of 9.0 to 12.4 by axis.", "Spin–orbit coupling is left out, though it is strong in the 5d shell of Ta, so any level or spin that involves that shell is less sure.", "The remaining notes are on the crystal's structure and ground state.", "The gap of a halide in r²SCAN is typically 25 to 35% too narrow, by our tests."], "caution": "Some of these results are doubtful; see the notes after them.", "structure": {"cell": {"a": 6.016, "b": 14.763, "c": 8.387, "beta": 107.08}, "sites": [["Ba", "4e", 0, 0.0763, 0.25], ["Ti", "8f", 0.1936, 0.343, 0.1061], ["F", "4e", 0, 0.294, 0.25], ["F", "4e", 0, 0.8026, 0.25], ["F", "8f", 0.0814, 0.3607, 0.552], ["F", "8f", 0.1621, 0.208, 0.0757], ["F", "8f", 0.1835, 0.059, 0.9854], ["F", "8f", 0.2258, 0.4294, 0.2674]], "relaxed_in": "r²SCAN", "starting_structure": "a guess, made by putting other elements into another crystal's structure, and relaxing or resizing it with learned potentials"}, "values": {"host_band_gap_eV": 6.2, "stable_charges": [1, 0], "further_charges_may_be_stable": true, "transition_levels": [{"charges": "+1/0", "above_valence_band_eV": 4.65, "below_conduction_band_eV": 1.55, "kind": "electron localised at the defect"}], "formation_energy_with_fermi_level_at_valence_band_top_eV": {"+1": -5.18, "0": -0.53}, "formation_energy_with_fermi_level_in_mid_gap_eV": -2.08, "growth_for_these_energies": {"favours_the_defect": "most", "chemical_potentials_from_elements_at_0_K_eV": {"Ta": -3.42, "Ti": -4.06}, "in_equilibrium_with": ["the phases into which the crystal would decompose, in its place", "solid TiF₄ from the Materials Project", "solid BaTiF₆ from the Materials Project", "solid TiF₃ from the Materials Project", "solid BaTaF₇ from the Materials Project"]}, "unpaired_electrons": {"+1": 0, "0": 1}, "capture_of_a_carrier": {"charge_before": 0, "captures": "hole", "zero_phonon_line_eV": 4.65, "relaxation_energy_eV": 1.35, "mean_phonon_energy_meV": 62, "huang_rhys_factor": 21.8, "classical_barrier_to_nonradiative_capture_eV": 2.03, "emission_peak_if_radiative_eV": 3.3, "emission_width_at_300_K_eV": 0.74}}, "ground_state": {"method": "r²SCAN", "program": "our DFT code", "energy_above_hull_meV_per_atom": 32, "magnetic_order": "none"}, "notes_on_the_results": {"notes": ["Its formation energy is below zero at every Fermi level, so either the crystal takes up this defect in bulk, or a competing phase that would limit it isn't listed.", "Aligned by the mean electrostatic potential, HSE06's valence-band top lies 1.04 eV below r²SCAN's, and its conduction-band bottom 0.63 eV above r²SCAN's, whose gap is 4.53 eV with the supercell's settings. Unless it is said below, a deep level stays put while those edges move, so its depth changes by that edge's shift.", "The formation energies and levels are from single points in our DFT code with r²SCAN, at the same k-point, on the structures that VASP relaxed: the perfect cell's and the defect's at a charge of +1, and also as the trapped electron distorts it. The elements' energies are our DFT code's too, as the chemical potentials are. The structures, the spins, the orbitals that decide which states count and the relaxation that follows a capture are VASP's. So are r²SCAN's own gap and band edges above, and the energy by which the perfect crystal traps a carrier, which therefore compares only roughly with the energies here.", "At the level (+1/0) the electron is localised on a single Ti (one with 7 F neighbours). Its energy is taken from the orbital that it fills, in the distorted cell with that orbital empty, since r²SCAN would spread it out, and moves with the conduction-band bottom from r²SCAN to HSE06. It isn't known whether the defect can turn negative, since no starting structure put a second electron into the first one's distortion.", "At a charge of +1, it has 7 F at 1.89 to 2.04 Å, where Ti had 7 F at 1.81 to 2.10 Å. At a charge of 0 the defect has the localised electron. 88% of its orbital is on one Ti. The Ti's 7 bonds to F, of 1.81 to 2.20 Å, lengthen by between 0.02 and 0.17 Å.", "These energies put the crystal 32 meV per atom above its competing phases of other formulas, so it is taken as level with them, which narrows the chemical potentials' range or fixes them.", "At a charge of 0 the defect can capture a hole from the valence-band top, which frees 4.65 eV. The atoms then move, by 2.3 amu^½ Å in mass-weighted distance, and give 1.35 eV to phonons, so the emission peaks at 3.30 eV. Of that relaxation, 0.50 eV is the correction for the cell's size, mostly for the ions' polarisation beyond it. The motion and its forces are only those within the cell. By the forces that set off that motion, the phonons' mean energy is 62 meV, and so the Huang–Rhys factor is 22. That makes the band 0.68 eV wide at half its height in the cold, and 0.74 eV at 300 K. The two states' parabolas cross 2.0 eV up, which is the classical barrier to capture without light. Any error in HSE06's gap passes into these energies. Stiff modes rule the phonons' mean energy, so the Huang–Rhys factor is a lower bound. This isn't the light of a transition within Ta's own d or f shells, which wasn't calculated. The hole is taken from its band's edge, though by this method it first traps itself in this crystal, by 1.91 eV, which would lower the zero-phonon line by as much. In our tests in GaN, this method's emission peaks were 0.15 to 0.9 eV too low.", "Where Ta has a partly filled d or f shell, its levels are less sure, since r²SCAN misplaces such a shell. At a charge of −1 the extra electrons spread widely from each of the search's usual starting structures that settled in PBEsol, whose conduction band lies too low. A DX centre isn't ruled out.", "By this method an electron also traps itself in the perfect crystal, by 1.13 eV, so no more than the rest of its depth binds it to the defect.", "F₂ is taken as no richer than at 1000 K and 1 bar, and all else is at 0 K. With the Fermi level less than 5.18 eV above the valence-band top its energy is below zero, so it would form until it had pushed the Fermi level back.", "Only the nearest neighbours are listed, so longer bonds may be left out. HSE06 often makes so wide a gap too narrow, by a few tenths of an eV or, in the widest, by over 2 eV, so levels may lie further from one edge or both than is given, and one just inside the true gap may be missed. The edges' error also passes into the formation energies of charged states, and of those with a shallow or localised carrier."]}, "run_times": {"this_property": ["Our DFT code, r²SCAN single point (26 atoms, 40 k-points): 16 s on 4 vCPUs (Intel Xeon).", "Our DFT code, HSE06 single point with band energies (26 atoms, 20 k-points, bands at 2 k-points): 2.2 min on 16 vCPUs (Intel Xeon).", "Our DFT code, r²SCAN single point with band energies (26 atoms, 60 k-points, bands at 4 k-points): 6 s on 16 vCPUs (AMD EPYC).", "Our DFT code, r²SCAN DFPT Γ-point phonons, permittivity and Born charges with their ground state (26 atoms, 40 k-points, further k-points of its own for the field's response): 66 s on 16 vCPUs (AMD EPYC).", "pydefect, finite-size charge corrections, 18 runs: 2 to 5 s each on 4 vCPUs, summing to 52 s.", "Our DFT code, r²SCAN single point, 3 runs (78 atoms, 1 k-point): from 34 s to 59 s (charged cell) on 4 vCPUs (Intel Xeon), summing to 2.5 min.", "Our DFT code, r²SCAN single point with band energies (26 atoms, 60 k-points, bands at 13 k-points): 46 s on 4 vCPUs (Intel Xeon).", "Its runs, timed or not, include those on the perfect crystal, and any on an element, but not those behind its hull of competing phases."]}}